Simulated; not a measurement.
{"material": "amorphous Y₀.₈Ca₀.₂O₁.₄ on GaN", "family": "amorphous insulators on GaN and silicon carbide", "design": {"channel": "GaN", "host": "Y", "guest": "Ca", "share": 0.2, "nitrogen": 0}, "what": "one periodic stack of amorphous Y₀.₈Ca₀.₂O₁.₄ and GaN(0001), with two interfaces", "formula": "Ca9Ga120Y36H18N120O72", "method": "Quenched from the melt with the learned potential PET-MAD, and partly relaxed in r²SCAN with the channel's inner planes held. The barriers use this stack's line-up, HSE06 edges for the channel, and dielectric-dependent PBE0 edges for the vibrating glass. The channel is two mirrored halves, whose backs are capped with hydrogen and face each other across a gap.", "check_against_measurements": {"summary": "Barriers for holes were compared with 18 photoemission values from three groups, mostly of simple oxides on GaN. A change of insulator within one group's values was 0.63 eV off, against 1.03 eV for predicting no change, but among the metal oxides alone it was hardly better than predicting no change. Barriers for electrons failed the same check (1.6 eV off, no better than no change), and oxynitrides, the interface's own dipole and the other properties are unchecked.", "properties": {"barrier for holes": {"bar": "missed, with an error in a change of 0.63 eV, where 0.5 was allowed and predicting no change gives 1.03", "least_change_taken_as_resolved": "0.65 eV"}}, "failed": {"barrier for electrons": "an error in a change of 1.63 eV, against a bar of 0.50 and 1.60 for predicting no change"}}, "known_limit": "Against 12 measured cases on GaN and SiC, ten of this method's conduction edges were within about 0.8 eV, as often high as low. MgO's was about 3 eV too low, and that of an oxide of Al and Ti 1.5 eV too high. So a change in the barrier for electrons between insulators was no better than predicting none.", "caveats": ["By our own rule, a cell is partly crystallised if its cations' strongest Bragg peak is over half a perfect crystal's. Glassy ones have 0.15 to 0.4 of it, and some lie between.", "The hybrid's gaps of these glasses can miss those of real films by about 2 eV either way. Silica's is 9.9 eV against a measured 8.9 (Afanas'ev and Stesmans, 2000), and MgO's barriers on GaN are 2.3 eV for holes and 0.1 for electrons, against a measured 1.2 and 2.8 (Supardan and colleagues, 2019)."], "quench_ps": 13.8, "partly_crystallised": false, "strongest_bragg_peak_of_the_cations": 0.385, "barriers_ev": {"electrons": 0.92, "holes": 1.436}, "r2scan_gap_at_one_k_point_ev": 2.397, "largest_force_left_ev_angstrom": 0.067, "structure_from_learned_potential": {"lattice_angstrom": [[9.567, 5.524, 0.0], [-9.567, 5.524, 0.0], [0.0, 0.0, 49.078]], "sites_fractional": [["Ga", 0.0078, 0.4988, 0.5763], ["Ga", 0.1598, 0.8272, 0.5725], ["Ga", 0.0061, 0.0062, 0.572], ["Ga", 0.1735, 0.3318, 0.5727], ["Ga", 0.3328, 0.6765, 0.5698], ["Ga", 0.3337, 0.1549, 0.5713], ["Ga", 0.4979, 0.4919, 0.5709], ["Ga", 0.6655, 0.828, 0.5608], ["Ga", 0.5142, 0.005, 0.5727], ["Ga", 0.67, 0.3435, 0.5755], ["Ga", 0.8363, 0.6775, 0.5733], ["Ga", 0.8353, 0.1698, 0.5723], ["N", 0.1613, 0.6635, 0.5583], ["N", 0.3368, 0.9886, 0.5588], ["N", 0.1727, 0.1679, 0.5581], ["N", 0.3357, 0.5047, 0.5595], ["N", 0.5034, 0.8369, 0.5565], ["N", 0.5003, 0.3278, 0.5588], ["N", 0.6641, 0.6593, 0.5573], ["N", 0.833, 0.9997, 0.5584], ["N", 0.6729, 0.1778, 0.5595], ["N", 0.8403, 0.5078, 0.5619], ["N", 0.0005, 0.8381, 0.5583], ["N", 0.0053, 0.3323, 0.5597], ["Ga", 0.1642, 0.6657, 0.519], ["Ga", 0.3333, 0.9977, 0.5193], ["Ga", 0.168, 0.1674, 0.5188], ["Ga", 0.3331, 0.5001, 0.5192], ["Ga", 0.4976, 0.8343, 0.517], ["Ga", 0.5005, 0.3314, 0.5191], ["Ga", 0.6667, 0.6625, 0.5173], ["Ga", 0.8367, 0.0036, 0.5179], ["Ga", 0.6674, 0.1689, 0.5196], ["Ga", 0.8349, 0.5005, 0.5208], ["Ga", 0.0003, 0.8338, 0.519], ["Ga", 0.0014, 0.3345, 0.5198], ["N", 0.0, 0.5, 0.5057], ["N", 0.1667, 0.8333, 0.5057], ["N", 0.0, 0.0, 0.5057], ["N", 0.1667, 0.3333, 0.5057], ["N", 0.3333, 0.6667, 0.5057], ["N", 0.3333, 0.1667, 0.5057], ["N", 0.5, 0.5, 0.5057], ["N", 0.6667, 0.8333, 0.5057], ["N", 0.5, 0.0, 0.5057], ["N", 0.6667, 0.3333, 0.5057], ["N", 0.8333, 0.6667, 0.5057], ["N", 0.8333, 0.1667, 0.5057], ["Ga", 0.0, 0.5, 0.4659], ["Ga", 0.1667, 0.8333, 0.4659], ["Ga", 0.0, 0.0, 0.4659], ["Ga", 0.1667, 0.3333, 0.4659], ["Ga", 0.3333, 0.6667, 0.4659], ["Ga", 0.3333, 0.1667, 0.4659], ["Ga", 0.5, 0.5, 0.4659], ["Ga", 0.6667, 0.8333, 0.4659], ["Ga", 0.5, 0.0, 0.4659], ["Ga", 0.6667, 0.3333, 0.4659], ["Ga", 0.8333, 0.6667, 0.4659], ["Ga", 0.8333, 0.1667, 0.4659], ["N", 0.1667, 0.6667, 0.4528], ["N", 0.3333, 1.0, 0.4528], ["N", 0.1667, 0.1667, 0.4528], ["N", 0.3333, 0.5, 0.4528], ["N", 0.5, 0.8333, 0.4528], ["N", 0.5, 0.3333, 0.4528], ["N", 0.6667, 0.6667, 0.4528], ["N", 0.8333, 1.0, 0.4528], ["N", 0.6667, 0.1667, 0.4528], ["N", 0.8333, 0.5, 0.4528], ["N", 0.0, 0.8333, 0.4528], ["N", 1.0, 0.3333, 0.4528], ["Ga", 0.1667, 0.6667, 0.4129], ["Ga", 0.3333, 1.0, 0.4129], ["Ga", 0.1667, 0.1667, 0.4129], ["Ga", 0.3333, 0.5, 0.4129], ["Ga", 0.5, 0.8333, 0.4129], ["Ga", 0.5, 0.3333, 0.4129], ["Ga", 0.6667, 0.6667, 0.4129], ["Ga", 0.8333, 1.0, 0.4129], ["Ga", 0.6667, 0.1667, 0.4129], ["Ga", 0.8333, 0.5, 0.4129], ["Ga", 0.0, 0.8333, 0.4129], ["Ga", 1.0, 0.3333, 0.4129], ["N", 0.0, 0.5, 0.3999], ["N", 0.1667, 0.8333, 0.3999], ["N", 0.0, 0.0, 0.3999], ["N", 0.1667, 0.3333, 0.3999], ["N", 0.3333, 0.6667, 0.3999], ["N", 0.3333, 0.1667, 0.3999], ["N", 0.5, 0.5, 0.3999], ["N", 0.6667, 0.8333, 0.3999], ["N", 0.5, 0.0, 0.3999], ["N", 0.6667, 0.3333, 0.3999], ["N", 0.8333, 0.6667, 0.3999], ["N", 0.8333, 0.1667, 0.3999], ["Ga", 0.0, 0.5, 0.36], ["Ga", 0.1667, 0.8333, 0.36], ["Ga", 0.0, 0.0, 0.36], ["Ga", 0.1667, 0.3333, 0.36], ["Ga", 0.3333, 0.6667, 0.36], ["Ga", 0.3333, 0.1667, 0.36], ["Ga", 0.5, 0.5, 0.36], ["Ga", 0.6667, 0.8333, 0.36], ["Ga", 0.5, 0.0, 0.36], ["Ga", 0.6667, 0.3333, 0.36], ["Ga", 0.8333, 0.6667, 0.36], ["Ga", 0.8333, 0.1667, 0.36], ["N", 0.1667, 0.6667, 0.347], ["N", 0.3333, 1.0, 0.347], ["N", 0.1667, 0.1667, 0.347], ["N", 0.3333, 0.5, 0.347], ["N", 0.5, 0.8333, 0.347], ["N", 0.5, 0.3333, 0.347], ["N", 0.6667, 0.6667, 0.347], ["N", 0.8333, 1.0, 0.347], ["N", 0.6667, 0.1667, 0.347], ["N", 0.8333, 0.5, 0.347], ["N", 0.0, 0.8333, 0.347], ["N", 1.0, 0.3333, 0.347], ["H", 0.3333, 1.0, 0.3262], ["H", 0.1667, 0.1667, 0.3262], ["H", 0.3333, 0.5, 0.3262], ["H", 0.5, 0.8333, 0.3262], ["H", 0.6667, 0.6667, 0.3262], ["H", 0.6667, 0.1667, 0.3262], ["H", 0.8333, 0.5, 0.3262], ["H", 0.0, 0.8333, 0.3262], ["H", 1.0, 0.3333, 0.3262], ["Ga", 0.0006, 0.5008, 0.9984], ["Ga", 0.1731, 0.8352, 0.0013], ["Ga", 0.9992, 0.9994, 0.0077], ["Ga", 0.1613, 0.3296, 0.0012], ["Ga", 0.3336, 0.6546, 0.9996], ["Ga", 0.3341, 0.175, 0.0], ["Ga", 0.5095, 0.5034, 0.9984], ["Ga", 0.6667, 0.8357, 0.9969], ["Ga", 0.4996, 0.0035, 0.9989], ["Ga", 0.6655, 0.3309, 0.998], ["Ga", 0.8371, 0.669, 0.9983], ["Ga", 0.8336, 0.1699, 0.0006], ["N", 0.1693, 0.6645, 0.0128], ["N", 0.3362, 0.0073, 0.0132], ["N", 0.165, 0.1655, 0.0146], ["N", 0.3362, 0.492, 0.0132], ["N", 0.499, 0.8326, 0.0113], ["N", 0.5043, 0.3371, 0.0131], ["N", 0.6722, 0.6735, 0.0119], ["N", 0.8313, 0.9991, 0.0131], ["N", 0.6652, 0.1661, 0.0132], ["N", 0.8328, 0.501, 0.0118], ["N", 0.0026, 0.833, 0.0133], ["N", 0.9989, 0.3356, 0.014], ["Ga", 0.1669, 0.6651, 0.0525], ["Ga", 0.3347, 0.0017, 0.0527], ["Ga", 0.1686, 0.1684, 0.0542], ["Ga", 0.3346, 0.4992, 0.0527], ["Ga", 0.4998, 0.8334, 0.0518], ["Ga", 0.5016, 0.3347, 0.0525], ["Ga", 0.6673, 0.6676, 0.0519], ["Ga", 0.8305, 0.9995, 0.0534], ["Ga", 0.6658, 0.1671, 0.0526], ["Ga", 0.833, 0.4994, 0.0519], ["Ga", 0.9999, 0.8309, 0.0537], ["Ga", 0.9998, 0.3342, 0.053], ["N", 0.0, 0.5, 0.066], ["N", 0.1667, 0.8333, 0.066], ["N", 0.0, 0.0, 0.066], ["N", 0.1667, 0.3333, 0.066], ["N", 0.3333, 0.6667, 0.066], ["N", 0.3333, 0.1667, 0.066], ["N", 0.5, 0.5, 0.066], ["N", 0.6667, 0.8333, 0.066], ["N", 0.5, 0.0, 0.066], ["N", 0.6667, 0.3333, 0.066], ["N", 0.8333, 0.6667, 0.066], ["N", 0.8333, 0.1667, 0.066], ["Ga", 0.0, 0.5, 0.1058], ["Ga", 0.1667, 0.8333, 0.1058], ["Ga", 0.0, 0.0, 0.1058], ["Ga", 0.1667, 0.3333, 0.1058], ["Ga", 0.3333, 0.6667, 0.1058], ["Ga", 0.3333, 0.1667, 0.1058], ["Ga", 0.5, 0.5, 0.1058], ["Ga", 0.6667, 0.8333, 0.1058], ["Ga", 0.5, 0.0, 0.1058], ["Ga", 0.6667, 0.3333, 0.1058], ["Ga", 0.8333, 0.6667, 0.1058], ["Ga", 0.8333, 0.1667, 0.1058], ["N", 0.1667, 0.6667, 0.1189], ["N", 0.3333, 1.0, 0.1189], ["N", 0.1667, 0.1667, 0.1189], ["N", 0.3333, 0.5, 0.1189], ["N", 0.5, 0.8333, 0.1189], ["N", 0.5, 0.3333, 0.1189], ["N", 0.6667, 0.6667, 0.1189], ["N", 0.8333, 1.0, 0.1189], ["N", 0.6667, 0.1667, 0.1189], ["N", 0.8333, 0.5, 0.1189], ["N", 0.0, 0.8333, 0.1189], ["N", 1.0, 0.3333, 0.1189], ["Ga", 0.1667, 0.6667, 0.1588], ["Ga", 0.3333, 1.0, 0.1588], ["Ga", 0.1667, 0.1667, 0.1588], ["Ga", 0.3333, 0.5, 0.1588], ["Ga", 0.5, 0.8333, 0.1588], ["Ga", 0.5, 0.3333, 0.1588], ["Ga", 0.6667, 0.6667, 0.1588], ["Ga", 0.8333, 1.0, 0.1588], ["Ga", 0.6667, 0.1667, 0.1588], ["Ga", 0.8333, 0.5, 0.1588], ["Ga", 0.0, 0.8333, 0.1588], ["Ga", 1.0, 0.3333, 0.1588], ["N", 0.0, 0.5, 0.1718], ["N", 0.1667, 0.8333, 0.1718], ["N", 0.0, 0.0, 0.1718], ["N", 0.1667, 0.3333, 0.1718], ["N", 0.3333, 0.6667, 0.1718], ["N", 0.3333, 0.1667, 0.1718], ["N", 0.5, 0.5, 0.1718], ["N", 0.6667, 0.8333, 0.1718], ["N", 0.5, 0.0, 0.1718], ["N", 0.6667, 0.3333, 0.1718], ["N", 0.8333, 0.6667, 0.1718], ["N", 0.8333, 0.1667, 0.1718], ["Ga", 0.0, 0.5, 0.2117], ["Ga", 0.1667, 0.8333, 0.2117], ["Ga", 0.0, 0.0, 0.2117], ["Ga", 0.1667, 0.3333, 0.2117], ["Ga", 0.3333, 0.6667, 0.2117], ["Ga", 0.3333, 0.1667, 0.2117], ["Ga", 0.5, 0.5, 0.2117], ["Ga", 0.6667, 0.8333, 0.2117], ["Ga", 0.5, 0.0, 0.2117], ["Ga", 0.6667, 0.3333, 0.2117], ["Ga", 0.8333, 0.6667, 0.2117], ["Ga", 0.8333, 0.1667, 0.2117], ["N", 0.1667, 0.6667, 0.2247], ["N", 0.3333, 1.0, 0.2247], ["N", 0.1667, 0.1667, 0.2247], ["N", 0.3333, 0.5, 0.2247], ["N", 0.5, 0.8333, 0.2247], ["N", 0.5, 0.3333, 0.2247], ["N", 0.6667, 0.6667, 0.2247], ["N", 0.8333, 1.0, 0.2247], ["N", 0.6667, 0.1667, 0.2247], ["N", 0.8333, 0.5, 0.2247], ["N", 0.0, 0.8333, 0.2247], ["N", 1.0, 0.3333, 0.2247], ["H", 0.3333, 1.0, 0.2455], ["H", 0.1667, 0.1667, 0.2455], ["H", 0.3333, 0.5, 0.2455], ["H", 0.5, 0.8333, 0.2455], ["H", 0.6667, 0.6667, 0.2455], ["H", 0.6667, 0.1667, 0.2455], ["H", 0.8333, 0.5, 0.2455], ["H", 0.0, 0.8333, 0.2455], ["H", 1.0, 0.3333, 0.2455], ["O", 0.8085, 0.7315, 0.6082], ["Y", 0.0163, 0.0628, 0.6926], ["O", 0.2759, 0.7817, 0.6644], ["O", 0.2096, 0.3319, 0.6105], ["O", 0.8514, 0.735, 0.8392], ["O", 0.8366, 0.1741, 0.9085], ["O", 0.5005, 0.426, 0.6656], ["Y", 0.3279, 0.411, 0.942], ["O", 0.5738, 0.7152, 0.6441], ["Y", 0.0001, 0.8644, 0.635], ["O", 0.1824, 0.8169, 0.7268], ["O", 0.3286, 0.2156, 0.964], ["Y", 0.4544, 0.1735, 0.9379], ["O", 0.0232, 0.5525, 0.7004], ["O", 0.6486, 0.3142, 0.9607], ["O", 0.9709, 0.0878, 0.7861], ["O", 0.4123, 0.7659, 0.8062], ["Y", 0.6749, 0.0242, 0.9352], ["O", 0.1739, 0.943, 0.7982], ["Y", 0.7198, 0.5852, 0.8069], ["Y", 0.5481, 0.2919, 0.7542], ["O", 0.0251, 0.3531, 0.8602], ["Y", 0.3756, 0.958, 0.8839], ["Ca", 0.9918, 0.2381, 0.8207], ["O", 0.1903, 0.8433, 0.9648], ["Y", 0.8112, 0.2766, 0.874], ["Y", 0.0847, 0.856, 0.9296], ["O", 0.3326, 0.2159, 0.7739], ["Y", 0.9937, 0.3265, 0.9384], ["O", 0.2761, 0.0201, 0.9125], ["O", 0.8961, 0.6443, 0.6583], ["Ca", 0.628, 0.9319, 0.7956], ["O", 0.271, 0.534, 0.6652], ["O", 0.9889, 0.4905, 0.9613], ["O", 0.1738, 0.7389, 0.9111], ["O", 0.1492, 0.3807, 0.7251], ["O", 0.4842, 0.8838, 0.9094], ["O", 0.1879, 0.2299, 0.6687], ["O", 0.3253, 0.1076, 0.607], ["O", 0.8278, 0.1636, 0.9641], ["Y", 0.6776, 0.5596, 0.6365], ["Y", 0.5971, 0.652, 0.743], ["Ca", 0.7369, 0.9164, 0.6218], ["O", 0.1358, 0.3042, 0.9645], ["Y", 0.3008, 0.8669, 0.8186], ["O", 0.9181, 0.4859, 0.8949], ["Y", 0.9245, 0.3248, 0.7066], ["O", 0.6418, 0.873, 0.7535], ["Ca", 0.2183, 0.6275, 0.7244], ["O", 0.0937, 0.9187, 0.6789], ["O", 0.5383, 0.5262, 0.9608], ["O", 0.5053, 0.4242, 0.7262], ["O", 0.4196, 0.0826, 0.8367], ["O", 0.5172, 0.949, 0.6968], ["Y", 0.3608, 0.5554, 0.6247], ["Y", 0.2368, 0.9976, 0.7533], ["O", 0.8619, 0.106, 0.7191], ["O", 0.7169, 0.2811, 0.7226], ["Y", 0.1494, 0.5753, 0.8806], ["Y", 0.2983, 0.1835, 0.8185], ["O", 0.562, 0.0899, 0.777], ["Y", 0.1521, 0.2541, 0.7609], ["O", 0.3449, 0.7154, 0.606], ["Y", 0.6328, 0.2253, 0.8159], ["O", 0.7136, 0.4074, 0.8482], ["O", 0.4172, 0.1129, 0.7255], ["O", 0.6795, 0.853, 0.9587], ["O", 0.7555, 0.1441, 0.8309], ["Ca", 0.6897, 0.2027, 0.6337], ["O", 0.8352, 0.1556, 0.6095], ["Y", 0.3712, 0.5509, 0.8163], ["O", 0.4936, 0.4755, 0.6084], ["Y", 0.2164, 0.3312, 0.8732], ["O", 0.5577, 0.0042, 0.6091], ["O", 0.2185, 0.7791, 0.856], ["O", 0.6901, 0.3973, 0.7874], ["Y", 0.9759, 0.9202, 0.8139], ["O", 0.8934, 0.0006, 0.6562], ["O", 0.0012, 0.027, 0.6085], ["Ca", 0.3435, 0.9152, 0.6246], ["O", 0.3055, 0.5431, 0.8582], ["O", 0.3348, 0.6185, 0.9628], ["O", 0.0374, 0.4794, 0.6125], ["O", 0.6693, 0.5298, 0.9027], ["O", 0.1028, 0.0604, 0.7348], ["Y", 0.0652, 0.567, 0.6526], ["O", 0.4084, 0.3704, 0.8423], ["Y", 0.8531, 0.6322, 0.8767], ["Y", 0.6351, 0.0476, 0.7323], ["O", 0.1099, 0.1296, 0.8399], ["O", 0.5417, 0.5798, 0.7878], ["O", 0.4915, 0.0047, 0.9605], ["Y", 0.4624, 0.7576, 0.6762], ["O", 0.3616, 0.3171, 0.9047], ["Y", 0.967, 0.72, 0.7023], ["O", 0.8034, 0.7431, 0.7215], ["O", 0.838, 0.7757, 0.7835], ["O", 0.8929, 0.7906, 0.9072], ["O", 0.1213, 0.8043, 0.6097], ["O", 0.4315, 0.6398, 0.7139], ["Y", 0.329, 0.7842, 0.9426], ["O", 0.183, 0.4333, 0.9109], ["O", 0.8599, 0.6916, 0.9606], ["O", 0.9198, 0.3183, 0.6627], ["O", 0.5652, 0.1874, 0.8953], ["O", 0.6735, 0.3723, 0.6134], ["Ca", 0.5641, 0.3015, 0.6932], ["Y", 0.3218, 0.9648, 0.6901], ["Y", 0.5321, 0.3519, 0.8773], ["O", 0.4453, 0.1364, 0.6604], ["Y", 0.3344, 0.4221, 0.6956], ["O", 0.1929, 0.3832, 0.7965], ["Y", 0.7029, 0.6959, 0.9353], ["Ca", 0.8157, 0.4864, 0.9381], ["Y", 0.0161, 0.2205, 0.6346], ["Y", 0.3589, 0.2555, 0.6368], ["Ca", 0.8713, 0.936, 0.7502]]}, "structure_after_r2scan": {"lattice_angstrom": [[9.567, 5.524, 0.0], [-9.567, 5.524, 0.0], [0.0, 0.0, 49.078]], "sites_fractional": [["Ga", 0.0025, 0.4976, 0.576], ["Ga", 0.1552, 0.8261, 0.573], ["Ga", 0.0104, 0.0071, 0.5739], ["Ga", 0.1685, 0.3301, 0.5724], ["Ga", 0.3317, 0.6769, 0.5703], ["Ga", 0.3386, 0.1587, 0.571], ["Ga", 0.4937, 0.4937, 0.57], ["Ga", 0.6684, 0.8304, 0.5612], ["Ga", 0.5081, 0.0037, 0.5739], ["Ga", 0.6673, 0.3459, 0.5743], ["Ga", 0.8301, 0.6753, 0.5736], ["Ga", 0.8329, 0.1659, 0.5713], ["N", 0.1595, 0.6637, 0.5587], ["N", 0.3327, 0.987, 0.559], ["N", 0.1738, 0.1682, 0.5585], ["N", 0.3299, 0.5037, 0.5591], ["N", 0.5045, 0.8385, 0.5573], ["N", 0.5001, 0.3314, 0.5579], ["N", 0.6617, 0.6597, 0.5569], ["N", 0.8381, 0.9999, 0.5585], ["N", 0.6689, 0.1756, 0.56], ["N", 0.8384, 0.5089, 0.5612], ["N", 0.996, 0.8368, 0.559], ["N", 0.0015, 0.3313, 0.5595], ["Ga", 0.1639, 0.6659, 0.5194], ["Ga", 0.3328, 0.9972, 0.5195], ["Ga", 0.168, 0.1672, 0.5191], ["Ga", 0.332, 0.5, 0.5191], ["Ga", 0.4977, 0.8345, 0.5176], ["Ga", 0.5004, 0.3321, 0.5187], ["Ga", 0.6666, 0.6627, 0.5173], ["Ga", 0.8378, 0.0035, 0.5181], ["Ga", 0.6662, 0.1685, 0.5198], ["Ga", 0.8349, 0.5012, 0.5206], ["Ga", 0.9997, 0.8339, 0.5194], ["Ga", 0.0011, 0.3346, 0.5197], ["N", 0.0, 0.5, 0.5057], ["N", 0.1667, 0.8333, 0.5057], ["N", 0.0, 0.0, 0.5057], ["N", 0.1667, 0.3333, 0.5057], ["N", 0.3333, 0.6667, 0.5057], ["N", 0.3333, 0.1667, 0.5057], ["N", 0.5, 0.5, 0.5057], ["N", 0.6667, 0.8333, 0.5057], ["N", 0.5, 0.0, 0.5057], ["N", 0.6667, 0.3333, 0.5057], ["N", 0.8333, 0.6667, 0.5057], ["N", 0.8333, 0.1667, 0.5057], ["Ga", 0.0, 0.5, 0.4659], ["Ga", 0.1667, 0.8333, 0.4659], ["Ga", 0.0, 0.0, 0.4659], ["Ga", 0.1667, 0.3333, 0.4659], ["Ga", 0.3333, 0.6667, 0.4659], ["Ga", 0.3333, 0.1667, 0.4659], ["Ga", 0.5, 0.5, 0.4659], ["Ga", 0.6667, 0.8333, 0.4659], ["Ga", 0.5, 0.0, 0.4659], ["Ga", 0.6667, 0.3333, 0.4659], ["Ga", 0.8333, 0.6667, 0.4659], ["Ga", 0.8333, 0.1667, 0.4659], ["N", 0.1667, 0.6667, 0.4528], ["N", 0.3333, 1.0, 0.4528], ["N", 0.1667, 0.1667, 0.4528], ["N", 0.3333, 0.5, 0.4528], ["N", 0.5, 0.8333, 0.4528], ["N", 0.5, 0.3333, 0.4528], ["N", 0.6667, 0.6667, 0.4528], ["N", 0.8333, 1.0, 0.4528], ["N", 0.6667, 0.1667, 0.4528], ["N", 0.8333, 0.5, 0.4528], ["N", 0.0, 0.8333, 0.4528], ["N", 1.0, 0.3333, 0.4528], ["Ga", 0.1667, 0.6667, 0.4129], ["Ga", 0.3333, 1.0, 0.4129], ["Ga", 0.1667, 0.1667, 0.4129], ["Ga", 0.3333, 0.5, 0.4129], ["Ga", 0.5, 0.8333, 0.4129], ["Ga", 0.5, 0.3333, 0.4129], ["Ga", 0.6667, 0.6667, 0.4129], ["Ga", 0.8333, 1.0, 0.4129], ["Ga", 0.6667, 0.1667, 0.4129], ["Ga", 0.8333, 0.5, 0.4129], ["Ga", 0.0, 0.8333, 0.4129], ["Ga", 1.0, 0.3333, 0.4129], ["N", 0.0, 0.5, 0.3999], ["N", 0.1667, 0.8333, 0.3999], ["N", 0.0, 0.0, 0.3999], ["N", 0.1667, 0.3333, 0.3999], ["N", 0.3333, 0.6667, 0.3999], ["N", 0.3333, 0.1667, 0.3999], ["N", 0.5, 0.5, 0.3999], ["N", 0.6667, 0.8333, 0.3999], ["N", 0.5, 0.0, 0.3999], ["N", 0.6667, 0.3333, 0.3999], ["N", 0.8333, 0.6667, 0.3999], ["N", 0.8333, 0.1667, 0.3999], ["Ga", 0.0, 0.5, 0.36], ["Ga", 0.1667, 0.8333, 0.36], ["Ga", 0.0, 0.0, 0.36], ["Ga", 0.1667, 0.3333, 0.36], ["Ga", 0.3333, 0.6667, 0.36], ["Ga", 0.3333, 0.1667, 0.36], ["Ga", 0.5, 0.5, 0.36], ["Ga", 0.6667, 0.8333, 0.36], ["Ga", 0.5, 0.0, 0.36], ["Ga", 0.6667, 0.3333, 0.36], ["Ga", 0.8333, 0.6667, 0.36], ["Ga", 0.8333, 0.1667, 0.36], ["N", 0.1667, 0.6667, 0.347], ["N", 0.3333, 1.0, 0.347], ["N", 0.1667, 0.1667, 0.347], ["N", 0.3333, 0.5, 0.347], ["N", 0.5, 0.8333, 0.347], ["N", 0.5, 0.3333, 0.347], ["N", 0.6667, 0.6667, 0.347], ["N", 0.8333, 1.0, 0.347], ["N", 0.6667, 0.1667, 0.347], ["N", 0.8333, 0.5, 0.347], ["N", 0.0, 0.8333, 0.347], ["N", 1.0, 0.3333, 0.347], ["H", 0.3333, 1.0, 0.3262], ["H", 0.1667, 0.1667, 0.3262], ["H", 0.3333, 0.5, 0.3262], ["H", 0.5, 0.8333, 0.3262], ["H", 0.6667, 0.6667, 0.3262], ["H", 0.6667, 0.1667, 0.3262], ["H", 0.8333, 0.5, 0.3262], ["H", 0.0, 0.8333, 0.3262], ["H", 1.0, 0.3333, 0.3262], ["Ga", 0.9983, 0.4999, 0.9984], ["Ga", 0.1715, 0.8344, 0.0012], ["Ga", 0.9988, 0.9993, 0.0077], ["Ga", 0.1602, 0.3288, 0.0011], ["Ga", 0.332, 0.6537, 0.9994], ["Ga", 0.333, 0.1746, 0.9999], ["Ga", 0.5072, 0.5019, 0.9983], ["Ga", 0.6655, 0.8348, 0.9973], ["Ga", 0.4984, 0.0026, 0.9992], ["Ga", 0.6637, 0.3294, 0.9979], ["Ga", 0.8354, 0.6678, 0.9984], ["Ga", 0.8326, 0.1683, 0.0009], ["N", 0.168, 0.6636, 0.0127], ["N", 0.3349, 0.0066, 0.013], ["N", 0.1646, 0.1655, 0.0145], ["N", 0.335, 0.4916, 0.0131], ["N", 0.4977, 0.8317, 0.0113], ["N", 0.5033, 0.3364, 0.0131], ["N", 0.6705, 0.672, 0.0119], ["N", 0.8304, 0.9979, 0.0132], ["N", 0.6644, 0.1654, 0.0132], ["N", 0.8309, 0.4998, 0.0118], ["N", 0.0012, 0.8322, 0.0132], ["N", 0.998, 0.3351, 0.0138], ["Ga", 0.1667, 0.665, 0.0524], ["Ga", 0.3345, 0.0017, 0.0526], ["Ga", 0.1687, 0.1685, 0.0541], ["Ga", 0.3344, 0.4991, 0.0526], ["Ga", 0.4996, 0.8332, 0.0518], ["Ga", 0.5015, 0.3347, 0.0524], ["Ga", 0.667, 0.6673, 0.0519], ["Ga", 0.8304, 0.9994, 0.0535], ["Ga", 0.6656, 0.167, 0.0526], ["Ga", 0.8326, 0.4992, 0.0518], ["Ga", 0.9997, 0.8308, 0.0536], ["Ga", 0.9998, 0.3344, 0.053], ["N", 0.0, 0.5, 0.066], ["N", 0.1667, 0.8333, 0.066], ["N", 0.0, 0.0, 0.066], ["N", 0.1667, 0.3333, 0.066], ["N", 0.3333, 0.6667, 0.066], ["N", 0.3333, 0.1667, 0.066], ["N", 0.5, 0.5, 0.066], ["N", 0.6667, 0.8333, 0.066], ["N", 0.5, 0.0, 0.066], ["N", 0.6667, 0.3333, 0.066], ["N", 0.8333, 0.6667, 0.066], ["N", 0.8333, 0.1667, 0.066], ["Ga", 0.0, 0.5, 0.1058], ["Ga", 0.1667, 0.8333, 0.1058], ["Ga", 0.0, 0.0, 0.1058], ["Ga", 0.1667, 0.3333, 0.1058], ["Ga", 0.3333, 0.6667, 0.1058], ["Ga", 0.3333, 0.1667, 0.1058], ["Ga", 0.5, 0.5, 0.1058], ["Ga", 0.6667, 0.8333, 0.1058], ["Ga", 0.5, 0.0, 0.1058], ["Ga", 0.6667, 0.3333, 0.1058], ["Ga", 0.8333, 0.6667, 0.1058], ["Ga", 0.8333, 0.1667, 0.1058], ["N", 0.1667, 0.6667, 0.1189], ["N", 0.3333, 1.0, 0.1189], ["N", 0.1667, 0.1667, 0.1189], ["N", 0.3333, 0.5, 0.1189], ["N", 0.5, 0.8333, 0.1189], ["N", 0.5, 0.3333, 0.1189], ["N", 0.6667, 0.6667, 0.1189], ["N", 0.8333, 1.0, 0.1189], ["N", 0.6667, 0.1667, 0.1189], ["N", 0.8333, 0.5, 0.1189], ["N", 0.0, 0.8333, 0.1189], ["N", 1.0, 0.3333, 0.1189], ["Ga", 0.1667, 0.6667, 0.1588], ["Ga", 0.3333, 1.0, 0.1588], ["Ga", 0.1667, 0.1667, 0.1588], ["Ga", 0.3333, 0.5, 0.1588], ["Ga", 0.5, 0.8333, 0.1588], ["Ga", 0.5, 0.3333, 0.1588], ["Ga", 0.6667, 0.6667, 0.1588], ["Ga", 0.8333, 1.0, 0.1588], ["Ga", 0.6667, 0.1667, 0.1588], ["Ga", 0.8333, 0.5, 0.1588], ["Ga", 0.0, 0.8333, 0.1588], ["Ga", 1.0, 0.3333, 0.1588], ["N", 0.0, 0.5, 0.1718], ["N", 0.1667, 0.8333, 0.1718], ["N", 0.0, 0.0, 0.1718], ["N", 0.1667, 0.3333, 0.1718], ["N", 0.3333, 0.6667, 0.1718], ["N", 0.3333, 0.1667, 0.1718], ["N", 0.5, 0.5, 0.1718], ["N", 0.6667, 0.8333, 0.1718], ["N", 0.5, 0.0, 0.1718], ["N", 0.6667, 0.3333, 0.1718], ["N", 0.8333, 0.6667, 0.1718], ["N", 0.8333, 0.1667, 0.1718], ["Ga", 0.0, 0.5, 0.2117], ["Ga", 0.1667, 0.8333, 0.2117], ["Ga", 0.0, 0.0, 0.2117], ["Ga", 0.1667, 0.3333, 0.2117], ["Ga", 0.3333, 0.6667, 0.2117], ["Ga", 0.3333, 0.1667, 0.2117], ["Ga", 0.5, 0.5, 0.2117], ["Ga", 0.6667, 0.8333, 0.2117], ["Ga", 0.5, 0.0, 0.2117], ["Ga", 0.6667, 0.3333, 0.2117], ["Ga", 0.8333, 0.6667, 0.2117], ["Ga", 0.8333, 0.1667, 0.2117], ["N", 0.1667, 0.6667, 0.2247], ["N", 0.3333, 1.0, 0.2247], ["N", 0.1667, 0.1667, 0.2247], ["N", 0.3333, 0.5, 0.2247], ["N", 0.5, 0.8333, 0.2247], ["N", 0.5, 0.3333, 0.2247], ["N", 0.6667, 0.6667, 0.2247], ["N", 0.8333, 1.0, 0.2247], ["N", 0.6667, 0.1667, 0.2247], ["N", 0.8333, 0.5, 0.2247], ["N", 0.0, 0.8333, 0.2247], ["N", 1.0, 0.3333, 0.2247], ["H", 0.3333, 1.0, 0.2455], ["H", 0.1667, 0.1667, 0.2455], ["H", 0.3333, 0.5, 0.2455], ["H", 0.5, 0.8333, 0.2455], ["H", 0.6667, 0.6667, 0.2455], ["H", 0.6667, 0.1667, 0.2455], ["H", 0.8333, 0.5, 0.2455], ["H", 0.0, 0.8333, 0.2455], ["H", 1.0, 0.3333, 0.2455], ["O", 0.7881, 0.7221, 0.6086], ["Y", 0.961, 0.027, 0.6931], ["O", 0.2284, 0.7532, 0.6647], ["O", 0.1874, 0.3225, 0.6106], ["O", 0.8098, 0.7258, 0.8392], ["O", 0.824, 0.1784, 0.9092], ["O", 0.4497, 0.3891, 0.663], ["Y", 0.3218, 0.4074, 0.9413], ["O", 0.537, 0.6937, 0.6482], ["Y", 0.9708, 0.8439, 0.636], ["O", 0.1263, 0.7816, 0.7293], ["O", 0.3272, 0.2152, 0.9639], ["Y", 0.4489, 0.1677, 0.9378], ["O", 0.9785, 0.5213, 0.7015], ["O", 0.6437, 0.3096, 0.9607], ["O", 0.9276, 0.0667, 0.7873], ["O", 0.3866, 0.754, 0.8072], ["Y", 0.6698, 0.0212, 0.9357], ["O", 0.1452, 0.9304, 0.8004], ["Y", 0.6936, 0.5745, 0.8057], ["Y", 0.5026, 0.2651, 0.7537], ["O", 0.0056, 0.3462, 0.8605], ["Y", 0.3655, 0.9525, 0.8839], ["Ca", 0.9654, 0.2277, 0.8215], ["O", 0.1839, 0.8393, 0.9647], ["Y", 0.7918, 0.2736, 0.8742], ["Y", 0.0738, 0.8435, 0.9294], ["O", 0.2888, 0.1929, 0.7737], ["Y", 0.9872, 0.3232, 0.9388], ["O", 0.2685, 0.01, 0.9137], ["O", 0.8603, 0.6169, 0.6588], ["Ca", 0.5995, 0.9184, 0.7956], ["O", 0.2281, 0.5049, 0.6648], ["O", 0.9793, 0.4859, 0.9613], ["O", 0.1681, 0.731, 0.9116], ["O", 0.0972, 0.3487, 0.7253], ["O", 0.4805, 0.8857, 0.9094], ["O", 0.1347, 0.1991, 0.6709], ["O", 0.3635, 0.1284, 0.6062], ["O", 0.8261, 0.1574, 0.9644], ["Y", 0.647, 0.5375, 0.6363], ["Y", 0.5465, 0.6253, 0.742], ["Ca", 0.6804, 0.8907, 0.6244], ["O", 0.1331, 0.3027, 0.9644], ["Y", 0.2801, 0.8603, 0.819], ["O", 0.9017, 0.4871, 0.8937], ["Y", 0.8745, 0.2933, 0.7057], ["O", 0.599, 0.8473, 0.7537], ["Ca", 0.1619, 0.5895, 0.7284], ["O", 0.039, 0.8829, 0.6815], ["O", 0.5314, 0.5229, 0.9607], ["O", 0.4536, 0.3923, 0.725], ["O", 0.3986, 0.0758, 0.837], ["O", 0.4643, 0.9179, 0.6977], ["Y", 0.3372, 0.5391, 0.6253], ["Y", 0.1826, 0.968, 0.7547], ["O", 0.8096, 0.0748, 0.7183], ["O", 0.6654, 0.2508, 0.7208], ["Y", 0.1317, 0.5697, 0.8805], ["Y", 0.2723, 0.1698, 0.8185], ["O", 0.5337, 0.0735, 0.7783], ["Y", 0.1084, 0.2304, 0.7612], ["O", 0.343, 0.7118, 0.6067], ["Y", 0.6084, 0.2169, 0.816], ["O", 0.6941, 0.4046, 0.8472], ["O", 0.3677, 0.0755, 0.7277], ["O", 0.6754, 0.8499, 0.959], ["O", 0.7342, 0.1427, 0.8322], ["Ca", 0.696, 0.211, 0.6294], ["O", 0.8229, 0.1338, 0.608], ["Y", 0.343, 0.5385, 0.8154], ["O", 0.4801, 0.48, 0.6069], ["Y", 0.1968, 0.3255, 0.8728], ["O", 0.5448, 0.9983, 0.6108], ["O", 0.2013, 0.776, 0.8567], ["O", 0.6462, 0.3789, 0.7863], ["Y", 0.9458, 0.909, 0.8151], ["O", 0.8596, 0.9738, 0.6537], ["O", 0.038, 0.0357, 0.6111], ["Ca", 0.3293, 0.9125, 0.627], ["O", 0.2845, 0.5362, 0.8573], ["O", 0.3299, 0.6173, 0.9626], ["O", 0.0167, 0.4719, 0.6124], ["O", 0.6488, 0.5242, 0.9025], ["O", 0.0543, 0.0363, 0.7356], ["Y", 0.0319, 0.5434, 0.6537], ["O", 0.3834, 0.3604, 0.8414], ["Y", 0.8285, 0.6257, 0.8757], ["Y", 0.5862, 0.0195, 0.7324], ["O", 0.0859, 0.1215, 0.8397], ["O", 0.5165, 0.573, 0.787], ["O", 0.4881, 0.0029, 0.9608], ["Y", 0.4093, 0.7255, 0.678], ["O", 0.3415, 0.3079, 0.9036], ["Y", 0.9136, 0.6833, 0.7032], ["O", 0.7533, 0.7173, 0.7216], ["O", 0.8302, 0.7609, 0.7833], ["O", 0.8819, 0.782, 0.907], ["O", 0.1131, 0.8099, 0.61], ["O", 0.3728, 0.6062, 0.7156], ["Y", 0.3253, 0.7836, 0.9426], ["O", 0.1714, 0.4302, 0.9106], ["O", 0.8536, 0.6873, 0.9605], ["O", 0.8826, 0.2919, 0.6616], ["O", 0.5512, 0.1862, 0.8945], ["O", 0.675, 0.3809, 0.6118], ["Ca", 0.5008, 0.2577, 0.6921], ["Y", 0.2616, 0.923, 0.6927], ["Y", 0.5117, 0.3462, 0.8765], ["O", 0.3594, 0.0879, 0.6625], ["Y", 0.2825, 0.3902, 0.6955], ["O", 0.159, 0.3739, 0.7953], ["Y", 0.6949, 0.692, 0.9355], ["Ca", 0.8068, 0.4822, 0.9375], ["Y", 0.993, 0.1991, 0.6353], ["Y", 0.3007, 0.2155, 0.6363], ["Ca", 0.8271, 0.9085, 0.7513]]}, "definitions": "The barrier for holes is the channel's valence edge less the insulator's, and that for electrons is the insulator's conduction edge less the channel's. By our own rule, the glass's valence edge passes over one filled level for every 20 anions, which in oxides usually puts it 0.2 to 0.7 eV under the highest, and with nitrogen can put it further. Its conduction edge passes over up to as many empty levels that are spread over fewer than ten atoms.", "run_times": ["r²SCAN and HSE06 on the channel's crystal (4 atoms): 11 s on 16 vCPUs (Intel Xeon).", "melt, quench and vibrations of the glass with PET-MAD, 6 runs (96 atoms): 1,374 to 2,374 s each on 4 vCPUs (AMD EPYC).", "r²SCAN relaxation of the glass in the DFT code, 6 runs (96 atoms): 204 to 622 s each on 16 vCPUs (AMD EPYC, Intel Xeon).", "levels of the glass in the DFT code, once with HSE06 and twice with dielectric-dependent PBE0, 6 runs (96 atoms): 176 to 250 s each on 16 vCPUs (AMD EPYC).", "melt and quench of the insulator on the channel with PET-MAD, 10 runs (285 atoms): 653 to 2,272 s each on 16 vCPUs (AMD EPYC, Intel Xeon).", "r²SCAN relaxation of the stack in the DFT code, 10 runs (375 atoms): 393 to 1,110 s each on 16 vCPUs (AMD EPYC, Intel Xeon)."]}